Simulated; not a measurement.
{"formula": "Pd6Pt2Ge", "space_group": "P-1", "property": "band gap", "method": {"name": "HSE06, without phonons or spin–orbit coupling", "program": "dft", "known_error": "In our tests HSE06 closed several narrow gaps, of up to 0.3 eV, and an optical one of 0.75 eV. A zero can also be false where the real crystal has a lower symmetry."}, "structure": {"cell": {"a": 4.732, "b": 4.81, "c": 6.348, "alpha": 81.19, "beta": 73.09, "gamma": 77.77}, "sites": [["Pd", "2i", 0.1083, 0.2208, 0.5534], ["Pd", "2i", 0.329, 0.6679, 0.6704], ["Pd", "2i", 0.4589, 0.896, 0.2166], ["Pt", "2i", 0.2182, 0.4635, 0.1105], ["Ge", "1a", 0, 0, 0]], "relaxed_in": "r²SCAN", "starting_structure": "a calculated one from the Alexandria database"}, "values": {"band_gap_eV": 0.0, "band_gap_with_spin_orbit_eV": null}, "ground_state": {"method": "r²SCAN", "program": "dft", "energy_above_hull_meV_per_atom": 69, "band_gap_eV": 0.0, "band_gap_with_spin_orbit_eV": 0.0, "magnetic_order": "none"}, "notes_on_the_results": {"notes": ["HSE06 with spin–orbit coupling wasn't run, since so plain a metal would have no gap with it either."]}, "run_times": {"this_property": ["HSE06 single point with band energies (9 atoms, 120 k-points, bands at 16 k-points): 41 s on 16 vCPUs (Intel Xeon)."]}}